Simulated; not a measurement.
{"material": "amorphous SiO₂/largely crystalline HfO₂ with an oxide layer of 75% La and 25% Hg", "family": "dipole layers between amorphous silica and largely crystalline hafnia", "design": {"dopant": "La", "codopant": "Hg", "share": 25}, "added_cations_1e14_per_cm2": {"Hg": 1.81, "La": 5.44}, "method": "Learned potentials made this structure. NEP89 quenched the two films, and PET-MAD relaxed them, and then, with every mass set to 25 u, melted the middle of the stack at 5000 K, held it at 3200 K for 4.5 ps, cooled it to 1400 K in 9 ps and then to 100 K, and relaxed it. r²SCAN at 500 eV (PAW, Γ point, dipole correction) then relaxed it for up to 12 steps, towards 0.12 eV/Å. Atoms tagged 0 stayed where the potentials put them, and those tagged 2 moved as one body. The undoped stacks' and crystalline oxides' values were calculated beforehand in the DFT code, with the same PAW files. A threshold shift is the vacuum step of a blank, which is the same stack with a layer of HfO₂, less this stack's.", "check_against_measurements": "This method missed its check: for six elements, differences between mean shifts were 0.32 V off, where 0.25 was allowed and predicting no change gives 0.44. That supports a large change's direction, and not its size. The other quantities are unchecked. No measured shift was compared for Hg.", "limits": "There is no silicon channel, gate metal or fixed charge, and the layer was put at the interface by hand. The potentials have no explicit long-range electrostatics. PET-MAD's energies favour large dipoles more than r²SCAN's do, so it probably exaggerates differences between layers. The slab's free faces can set its gap. The melt's height is fixed by an assumed volume for each oxide, which the added thickness mostly repeats.", "note": "This is one small glass. Its step scatters from glass to glass by 0.6 to 1.2 V, depending on the layer, so only the mean of many is a prediction. A state's shares are as the DFT code divides it among the atoms, and another division would give other shares.", "zero_of_the_shifts": "The blank only adds HfO₂ to HfO₂, which should shift nothing, yet its vacuum step lies 0.26 ± 0.05 V from that of the stack with no layer, for an unknown cause. So the zero of these shifts is unsure by about that much, and those from the blank were mostly more negative than the measured ones.", "threshold_shift_of_all_cells_V": {"mean": -0.756, "standard_error": 0.068, "cells": 102, "mean_from_the_stack_with_no_layer": -0.483}, "r2SCAN": {"vacuum_step_hafnia_less_silica_eV": -1.036, "slab_gap_eV": 3.159, "highest_filled_state_shares": {"Si": 0.0, "O": 0.88, "Hf": 0.02, "Hg": 0.02, "La": 0.08}, "lowest_empty_state_shares": {"Si": 0.02, "O": 0.53, "Hf": 0.07, "Hg": 0.33, "La": 0.05}, "threshold_shift_V": -0.336, "largest_force_left_eV_per_angstrom": 0.089, "dopants": {"Hg": {"effective_coordination_number": 2.84, "oxygen_bond_angstrom": 2.122, "share_of_its_oxygens_on_Si": 0.5, "share_of_its_oxygens_on_Hf": 0.33}, "La": {"effective_coordination_number": 5.52, "oxygen_bond_angstrom": 2.443, "share_of_its_oxygens_on_Si": 0.35, "share_of_its_oxygens_on_Hf": 0.69}}, "Si_O_Si_bridges": 41, "oxygens_on_one_Si": 14, "O_O_bonds": 0}, "structure_from_the_learned_potentials": {"cell_angstrom": [10.5, 10.5, 29.0], "elements": "Si Si Si O Si O Si O O O O Si Si Si Si O O Si O Si Si O O Si O Si O O Si O O Si O Si O Si Si O Si Si Si O O O O O O O O Si O O O O Si O O O O O O O O O O O O O O O O O O Hf Hf O O O O O O O O O Hf O O O O O O O O Hf O O O Hf O Hf O O Hf O Hf Hf Hf O O O Hf O O Hf Hf O O Hf O O Hf Hf O O O Hf Hf O O Hf Hf O Hf O O O O Hf Hf O O Hf O O Hg La La O La O La O Hg La O O O O O O La O O", "tags": "1011110001110111010111011010011010000100011100000101010010010000010101112111121121112221222121112212112211222222221122221121211112112121121212211111111111111111111", "positions_angstrom": [[6.067, 9.851, 14.802], [4.583, 10.281, 6.025], [7.47, 5.853, 13.517], [0.306, 0.682, 11.754], [4.164, 8.606, 12.83], [8.483, 3.969, 9.972], [7.96, 3.932, 8.411], [3.571, 0.845, 5.267], [2.392, 4.998, 7.529], [2.374, 3.61, 13.562], [5.775, 6.746, 9.609], [9.089, 7.913, 12.014], [2.43, 1.911, 5.784], [3.969, 10.177, 10.489], [5.126, 2.211, 10.455], [2.912, 0.651, 9.712], [4.439, 0.126, 7.628], [3.691, 3.436, 17.016], [9.932, 1.533, 7.283], [7.902, 3.451, 11.409], [9.912, 10.363, 10.675], [10.488, 7.628, 12.79], [4.771, 2.489, 8.806], [4.361, 7.263, 10.204], [3.911, 4.589, 15.901], [3.667, 1.329, 8.43], [3.177, 6.36, 9.614], [2.744, 3.464, 5.356], [8.448, 7.494, 6.582], [2.91, 2.169, 16.408], [4.163, 8.791, 9.705], [3.612, 7.319, 6.312], [2.052, 6.755, 18.037], [7.721, 10.218, 5.843], [0.664, 5.128, 5.663], [2.115, 6.365, 8.36], [6.062, 6.389, 8.05], [8.737, 2.427, 12.326], [2.249, 4.91, 5.904], [8.604, 1.15, 8.137], [9.87, 1.815, 5.68], [5.32, 0.56, 10.522], [0.145, 9.196, 9.784], [9.11, 7.269, 10.513], [9.361, 3.34, 5.342], [0.924, 1.578, 5.215], [7.606, 2.42, 7.952], [9.434, 7.773, 7.86], [8.337, 8.736, 5.541], [10.105, 7.709, 9.306], [4.711, 6.505, 7.19], [3.462, 9.824, 11.986], [7.852, 10.403, 7.456], [8.921, 9.564, 11.777], [9.651, 4.77, 6.086], [9.295, 4.494, 7.658], [0.729, 6.57, 9.14], [6.132, 10.405, 5.498], [3.072, 6.178, 5.256], [7.435, 4.725, 12.326], [4.128, 8.732, 5.726], [7.008, 7.414, 7.276], [8.808, 6.131, 5.751], [6.715, 4.896, 8.04], [2.352, 7.602, 7.322], [4.381, 7.325, 11.837], [8.712, 0.802, 5.1], [7.521, 0.114, 14.582], [2.51, 1.845, 7.411], [9.045, 0.797, 9.662], [7.845, 7.294, 12.826], [6.535, 2.771, 10.914], [8.594, 1.656, 23.827], [3.368, 6.851, 19.704], [6.058, 8.643, 18.331], [5.181, 3.216, 17.759], [8.632, 5.485, 14.605], [8.564, 3.407, 21.872], [0.436, 3.299, 19.144], [9.952, 6.9, 18.18], [0.909, 8.642, 23.9], [4.704, 10.335, 18.171], [4.612, 5.154, 20.263], [1.243, 6.638, 15.192], [4.718, 5.145, 22.356], [8.597, 8.649, 23.836], [8.561, 10.396, 21.88], [10.172, 10.258, 18.142], [5.838, 3.398, 22.06], [3.348, 1.649, 23.838], [8.566, 6.907, 21.871], [7.11, 2.082, 19.606], [0.594, 6.901, 22.071], [2.298, 3.162, 20.023], [10.428, 9.985, 14.411], [7.278, 7.004, 17.935], [3.349, 8.64, 23.827], [7.308, 6.898, 23.453], [2.064, 1.278, 19.236], [9.974, 5.153, 22.358], [9.986, 2.172, 14.912], [0.535, 4.318, 16.723], [7.302, 3.402, 23.453], [3.314, 6.878, 21.878], [8.394, 6.85, 19.618], [3.48, 10.437, 19.728], [9.974, 8.648, 22.369], [3.308, 10.402, 21.882], [3.309, 3.389, 21.873], [3.347, 5.136, 23.833], [9.974, 1.65, 22.365], [0.907, 1.651, 23.895], [0.904, 5.151, 23.89], [7.305, 10.4, 23.461], [1.047, 8.374, 14.328], [2.846, 3.977, 18.283], [0.586, 3.4, 22.074], [2.058, 10.396, 23.47], [6.158, 8.646, 23.884], [0.587, 10.398, 22.087], [8.827, 3.279, 19.627], [5.716, 3.49, 19.702], [6.153, 5.149, 23.882], [9.864, 8.568, 20.129], [8.594, 5.157, 23.823], [0.707, 5.28, 18.496], [9.223, 0.882, 13.683], [9.613, 1.49, 20.287], [8.634, 3.024, 17.607], [2.057, 6.892, 23.463], [0.699, 8.558, 18.271], [4.588, 7.154, 18.09], [4.717, 1.65, 22.362], [4.608, 8.604, 20.232], [6.155, 1.655, 23.886], [1.746, 9.006, 16.428], [1.936, 5.274, 20.162], [4.725, 8.644, 22.36], [8.696, 10.227, 19.674], [5.833, 10.399, 22.076], [7.317, 8.57, 19.979], [2.058, 3.396, 23.461], [5.84, 6.895, 22.062], [9.696, 5.216, 20.142], [3.326, 10.426, 16.15], [4.848, 3.581, 13.814], [7.333, 4.984, 16.528], [5.904, 8.868, 16.09], [6.742, 1.491, 16.934], [7.289, 4.771, 19.438], [0.448, 1.892, 17.176], [5.57, 9.063, 13.456], [1.735, 2.152, 12.286], [3.526, 6.905, 16.099], [7.497, 10.169, 18.071], [4.084, 2.712, 11.56], [3.077, 8.303, 13.988], [2.186, 8.822, 19.541], [6.053, 5.79, 14.304], [4.358, 1.914, 20.261], [0.382, 4.547, 14.526], [6.505, 3.202, 15.348], [5.065, 0.645, 15.081]]}, "structure_after_r2SCAN": {"cell_angstrom": [10.5, 10.5, 29.0], "elements": "Si Si Si O Si O Si O O O O Si Si Si Si O O Si O Si Si O O Si O Si O O Si O O Si O Si O Si Si O Si Si Si O O O O O O O O Si O O O O Si O O O O O O O O O O O O O O O O O O Hf Hf O O O O O O O O O Hf O O O O O O O O Hf O O O Hf O Hf O O Hf O Hf Hf Hf O O O Hf O O Hf Hf O O Hf O O Hf Hf O O O Hf Hf O O Hf Hf O Hf O O O O Hf Hf O O Hf O O Hg La La O La O La O Hg La O O O O O O La O O", "tags": "1011110001110111010111011010011010000100011100000101010010010000010101112111121121112221222121112212112211222222221122221121211112112121121212211111111111111111111", "positions_angstrom": [[5.925, 9.791, 14.683], [4.583, 10.281, 6.025], [7.269, 5.897, 13.411], [0.229, 0.624, 11.749], [4.043, 8.56, 12.749], [8.456, 3.997, 9.968], [7.96, 3.932, 8.411], [3.571, 0.845, 5.267], [2.392, 4.998, 7.529], [2.137, 3.746, 13.298], [5.768, 6.743, 9.604], [8.941, 7.897, 11.924], [2.43, 1.911, 5.784], [3.915, 10.151, 10.449], [5.112, 2.18, 10.44], [2.876, 0.634, 9.671], [4.439, 0.126, 7.628], [3.516, 3.448, 16.809], [9.932, 1.533, 7.283], [7.847, 3.472, 11.386], [9.855, 10.324, 10.65], [10.323, 7.593, 12.7], [4.771, 2.489, 8.806], [4.342, 7.246, 10.172], [3.755, 4.632, 15.732], [3.667, 1.329, 8.43], [3.178, 6.319, 9.591], [2.744, 3.464, 5.356], [8.448, 7.494, 6.582], [2.786, 2.19, 16.136], [4.134, 8.767, 9.665], [3.612, 7.319, 6.312], [1.855, 6.75, 17.855], [7.721, 10.218, 5.843], [0.664, 5.128, 5.663], [2.115, 6.365, 8.36], [6.062, 6.389, 8.05], [8.756, 2.514, 12.294], [2.249, 4.91, 5.904], [8.604, 1.15, 8.137], [9.87, 1.815, 5.68], [5.268, 0.527, 10.512], [0.117, 9.16, 9.793], [9.018, 7.231, 10.436], [9.361, 3.34, 5.342], [0.924, 1.578, 5.215], [7.606, 2.42, 7.952], [9.434, 7.773, 7.86], [8.337, 8.736, 5.541], [10.084, 7.679, 9.304], [4.711, 6.505, 7.19], [3.35, 9.778, 11.911], [7.852, 10.403, 7.456], [8.792, 9.548, 11.682], [9.651, 4.77, 6.086], [9.295, 4.494, 7.658], [0.726, 6.558, 9.144], [6.132, 10.405, 5.498], [3.072, 6.178, 5.256], [7.276, 4.741, 12.244], [4.128, 8.732, 5.726], [7.008, 7.414, 7.276], [8.808, 6.131, 5.751], [6.715, 4.896, 8.04], [2.352, 7.602, 7.322], [4.28, 7.261, 11.794], [8.712, 0.802, 5.1], [7.374, 0.072, 14.485], [2.51, 1.845, 7.411], [9.035, 0.801, 9.652], [7.66, 7.317, 12.698], [6.542, 2.686, 10.892], [8.375, 1.639, 23.612], [3.161, 6.83, 19.505], [5.862, 8.63, 18.167], [4.998, 3.233, 17.561], [8.401, 5.534, 14.522], [8.345, 3.39, 21.657], [0.233, 3.295, 18.949], [9.757, 6.895, 17.976], [0.691, 8.625, 23.685], [4.486, 10.301, 17.958], [4.394, 5.115, 20.053], [1.042, 6.636, 15.063], [4.5, 5.127, 22.142], [8.379, 8.632, 23.621], [8.342, 10.379, 21.665], [9.956, 10.245, 17.93], [5.62, 3.381, 21.845], [3.13, 1.632, 23.624], [8.348, 6.89, 21.656], [6.912, 2.059, 19.418], [0.375, 6.884, 21.856], [2.094, 3.165, 19.815], [10.233, 9.944, 14.317], [7.094, 7.007, 17.759], [3.131, 8.623, 23.612], [7.089, 6.881, 23.238], [1.878, 1.274, 18.987], [9.755, 5.136, 22.143], [9.841, 2.132, 14.813], [0.34, 4.3, 16.528], [7.084, 3.385, 23.238], [3.096, 6.861, 21.664], [8.213, 6.852, 19.418], [3.275, 10.434, 19.513], [9.755, 8.63, 22.155], [3.09, 10.384, 21.667], [3.091, 3.372, 21.658], [3.129, 5.118, 23.618], [9.756, 1.633, 22.15], [0.688, 1.634, 23.68], [0.686, 5.133, 23.676], [7.087, 10.383, 23.246], [0.898, 8.368, 14.219], [2.627, 3.953, 18.057], [0.368, 3.383, 21.859], [1.84, 10.379, 23.255], [5.94, 8.628, 23.669], [0.369, 10.38, 21.872], [8.631, 3.268, 19.409], [5.526, 3.467, 19.518], [5.934, 5.132, 23.667], [9.669, 8.562, 19.924], [8.376, 5.14, 23.609], [0.507, 5.275, 18.276], [9.074, 0.85, 13.606], [9.418, 1.478, 20.074], [8.41, 3.032, 17.408], [1.839, 6.875, 23.249], [0.492, 8.554, 18.081], [4.424, 7.083, 17.933], [4.499, 1.632, 22.148], [4.406, 8.595, 20.024], [5.937, 1.638, 23.671], [1.575, 9.016, 16.267], [1.734, 5.248, 19.955], [4.507, 8.627, 22.145], [8.496, 10.228, 19.46], [5.614, 10.382, 21.861], [7.125, 8.564, 19.8], [1.839, 3.379, 23.246], [5.621, 6.877, 21.847], [9.49, 5.205, 19.934], [3.146, 10.427, 15.949], [4.665, 3.67, 13.619], [7.028, 4.99, 16.402], [5.73, 8.776, 15.936], [6.554, 1.49, 16.73], [7.08, 4.757, 19.22], [0.32, 1.874, 17.005], [5.461, 9.021, 13.324], [1.486, 2.202, 12.217], [3.36, 6.92, 15.948], [7.27, 10.166, 17.89], [4.043, 2.711, 11.492], [2.927, 8.256, 13.87], [1.985, 8.82, 19.338], [5.832, 5.854, 14.148], [4.158, 1.886, 20.05], [0.131, 4.576, 14.345], [6.295, 3.203, 15.127], [4.921, 0.578, 14.941]]}, "run_times": ["melt and quench of 2 cells with the learned potential PET-MAD, 64 runs (163 atoms): 2,840 to 6,545 s each on 4 vCPUs (AMD EPYC, Intel Xeon).", "r²SCAN relaxation, 112 runs (163 atoms): 130 to 1,193 s each on 16 vCPUs (AMD EPYC, Intel Xeon).", "HSE06 single point, 4 runs (163 atoms): 837 to 1,008 s each on 16 vCPUs (Intel Xeon)."]}